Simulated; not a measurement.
{"formula": "Rb2HgU3Se8", "space_group": "P1", "property": "electric field gradients and quadrupole couplings", "method": {"name": "r²SCAN+rVV10", "program": "dft", "known_error": "These runs use the DFT code's usual PAW data, as the ground state did."}, "notes": ["The gradients are for atoms at rest. Vzz is the tensor's principal value of largest size. A coupling is the size of eQVzz/h, for the isotope's tabulated quadrupole moment Q (Stone, IAEA, INDC(NDS)-0833, 2021). A site's number counts its element's sites in the structure's order.", "Spin–orbit coupling is left out, which can move the gradients at and beside Hg and U. In our tests it moved some heavy elements' by next to nothing, and Bi's in Bi₂Se₃ by over half.", "We haven't compared a gradient at Hg with measurement, so the known error doesn't cover it.", "The gradients are those of the magnetic state, whose order, uneven filling of the orbitals or slight distortion can give a site a gradient or an asymmetry that the structure's symmetry forbids. Where it makes a site's atoms differ, the largest is given. An NQR line leaves out the hyperfine field of that order, which would split it.", "The remaining notes are on the crystal's structure and ground state.", "A partly filled 5f shell has several states in r²SCAN, and a calculation can end in one that is up to 0.1 eV per atom above the lowest, with another gap and another ranking of the magnetic orders. An order of the 5f electrons can distort a crystal far more here than it really does: in our tests it strained a cubic one by 3.5%.", "The ground state's moments on uranium are the spins alone, without the orbital moments that spin–orbit coupling brings. The real moments on uranium, and their order, may be quite different, or they may vanish.", "r²SCAN puts the filled 5f levels of uranium too high and the empty ones too low, so the real gap may be much wider than r²SCAN's.", "The ground state's two gaps alone don't show whether spin–orbit coupling has inverted the bands.", "r²SCAN+rVV10 can choose the wrong magnetic order, or give one to a crystal that really has none."], "caution": "Some of these results are doubtful; see the notes after them.", "structure": {"cell": {"a": 8.212, "b": 8.329, "c": 8.535, "alpha": 73.81, "beta": 89.4, "gamma": 60.78}, "sites": [["Rb", "1a", 0, 0, 0], ["Rb", "1a", 0.3425, 0.3253, 0.0235], ["Hg", "1a", 0.5032, 0.8968, 0.9406], ["U", "1a", 0.4337, 0.6368, 0.4935], ["U", "1a", 0.9279, 0.1399, 0.4908], ["U", "1a", 0.9321, 0.6352, 0.4938], ["Se", "1a", 0.1141, 0.2505, 0.6672], ["Se", "1a", 0.1245, 0.7412, 0.6873], ["Se", "1a", 0.2156, 0.5652, 0.3067], ["Se", "1a", 0.2242, 0.0308, 0.3169], ["Se", "1a", 0.6353, 0.2434, 0.6714], ["Se", "1a", 0.6575, 0.6949, 0.6835], ["Se", "1a", 0.7405, 0.5354, 0.3021], ["Se", "1a", 0.7464, 0.0223, 0.3171]], "relaxed_in": "r²SCAN+rVV10", "starting_structure": "a calculated one from the Alexandria database"}, "values": {"sites": {"Rb1": {"Vzz_1e21_V_per_m2": -4.81, "asymmetry": 0.43, "isotope": "87Rb", "quadrupole_coupling_size_MHz": 15.5, "highest_NQR_line_MHz": 7.99}, "Rb2": {"Vzz_1e21_V_per_m2": 3.34, "asymmetry": 0.6, "isotope": "87Rb", "quadrupole_coupling_size_MHz": 10.8, "highest_NQR_line_MHz": 5.71}, "Hg": {"Vzz_1e21_V_per_m2": 11.4, "asymmetry": 0.83, "Vzz_axis": "at 85° to its shortest bond (to Se)", "isotope": "201Hg", "quadrupole_coupling_size_MHz": 107, "highest_NQR_line_MHz": 59.2}, "U1": {"Vzz_1e21_V_per_m2": null}, "U2": {"Vzz_1e21_V_per_m2": null}, "U3": {"Vzz_1e21_V_per_m2": null}, "Se1": {"Vzz_1e21_V_per_m2": 5.63, "asymmetry": 1.0}, "Se2": {"Vzz_1e21_V_per_m2": -2.08, "asymmetry": 0.49}, "Se3": {"Vzz_1e21_V_per_m2": -3.71, "asymmetry": 0.55}, "Se4": {"Vzz_1e21_V_per_m2": -3.06, "asymmetry": 0.22}, "Se5": {"Vzz_1e21_V_per_m2": -2.98, "asymmetry": 0.71}, "Se6": {"Vzz_1e21_V_per_m2": 6.98, "asymmetry": 0.1}, "Se7": {"Vzz_1e21_V_per_m2": 2.1, "asymmetry": 0.73}, "Se8": {"Vzz_1e21_V_per_m2": -4.73, "asymmetry": 0.22}}}, "ground_state": {"method": "r²SCAN+rVV10", "program": "dft", "energy_above_hull_meV_per_atom": 116, "magnetic_order": "ferrimagnetic", "kind_of_order_is_decided_in_this_method": false}, "notes_on_the_results": {"notes": ["In 10²¹ V/m², Vzz comes out as +13.8 (asymmetry 0.91) at U1, +23.2 (asymmetry 0.40) at U2 and +24.6 (asymmetry 0.26) at U3. That isn't given as a value, since the f shell may be partly filled, and this calculation can't be relied on for which of its orbitals are filled.", "Where the asymmetry is near 1, Vzz's sign and axis say little.", "The remaining notes are on the crystal's structure and ground state.", "The crystal's relaxation began in space group R3m with 14 atoms in the primitive cell, and didn't keep that symmetry.", "The magnetic order is undecided, since the lowest states are too close to rank with confidence."]}, "run_times": {"this_property": ["r²SCAN+rVV10 single point with electric field gradients (28 atoms, 48 k-points, spin-polarised): 4.3 min on 16 vCPUs (Intel Xeon)."]}}